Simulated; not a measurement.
{"formula": "Cs3La2CeS6", "space_group": "C2/m", "property": "orbital make-up of the electronic states", "method": {"name": "r²SCAN+rVV10, with Löwdin's projections of the states", "program": "our DFT code", "known_error": "In our tests on 61 crystals, our DFT code and VASP agreed within 0.05 eV on a centre and 1 point on a share nine times in ten, but another choice of orbitals often changes a share by 10 to 60% of itself, and typically moves a centre by 0.1 eV, or by 0.3 for an early metal's d and 0.7 for a metal's p."}, "notes": ["Our DFT code projects the states on free atoms' orbitals, made orthogonal by Löwdin's method, and our own script averages over energy, so counts and shares are approximate.", "A shell's centre is the mean energy of the middle 80% of its filled states, over all its element's atoms, and its marks are the means around their 10% and 90% points. Its count includes its share of the bonds, so a formally empty shell has one too.", "Energies are from the valence-band top, and states are counted down to −12 eV, or −17 for Cs 5p, La 5d, Ce 5d and S 3p. A shell may have gaps between its marks, so its centre is a mean and needn't be a level. Weight in a distant band can pull a mark far out, and the centre too.", "The shares of the highest filled and the lowest empty state are means over any states that are degenerate with them. Those within 0.3 eV can differ, since a flatter band nearby can outweigh that state.", "The rest of the states lies in shells that aren't named, such as most elements' outer s, or in no orbital, as between the atoms. Most metals' empty p shells aren't projected on, so their neighbours' counts and shares take in part of that weight.", "The empty d shell of Cs isn't projected on, so the other atoms' shares take in part of that weight.", "The d shells of La and Ce are wide enough to take in part of the neighbours' states, so their weight in the filled states can be too high.", "The f shell of La is empty in the free atom, so its count is mixed in from other states, and its weight in the filled states depends much on the projection.", "These states are calculated without spin–orbit coupling, which would split Ce 4f and Cs 5p.", "The remaining notes are on the crystal's structure and ground state.", "r²SCAN leaves the 4f electron of trivalent Ce at the Fermi level, which can make an insulator a metal. A partly filled 4f shell has several states in r²SCAN, and a calculation can end in one that is up to 0.1 eV per atom above the lowest.", "Beside the open 4f shell of trivalent Ce, Eu or Yb, the gap in r²SCAN+rVV10 usually opens at the 4f levels, and was 4 to 8 times too narrow in our tests on five oxides.", "r²SCAN+rVV10 can choose the wrong magnetic order, or give one to a crystal that really has none."], "caution": "The crystal's structure or ground state is in some doubt; see the notes after the results.", "structure": {"cell": {"a": 7.435, "b": 12.878, "c": 8.402, "beta": 107.16}, "sites": [["Cs", "2a", 0, 0, 0], ["Cs", "4g", 0, 0.3331, 0], ["La", "4h", 0, 0.1666, 0.5], ["Ce", "2d", 0, 0.5, 0.5], ["S", "4i", 0.2325, 0, 0.6889], ["S", "8j", 0.2281, 0.3348, 0.6886]], "relaxed_in": "r²SCAN+rVV10", "starting_structure": "a calculated one from the Alexandria database"}, "values": {"filled_shells": {"Cs 5p": {"electrons_per_atom": 6.0, "centre_eV": -9.56, "lower_mark_eV": -10.0, "upper_mark_eV": -9.3}, "La 5d": {"electrons_per_atom": 1.7, "centre_eV": null, "lower_mark_eV": null, "upper_mark_eV": -2.7}, "La 4f": {"electrons_per_atom": 0.2, "centre_eV": -2.44, "lower_mark_eV": -3.3, "upper_mark_eV": -2.1}, "Ce 5d": {"electrons_per_atom": 1.7, "centre_eV": null, "lower_mark_eV": null, "upper_mark_eV": -2.7}, "Ce 4f": {"electrons_per_atom": 1.2, "centre_eV": -0.28, "lower_mark_eV": -2.4, "upper_mark_eV": 0.0}, "S 3p": {"electrons_per_atom": 4.9, "centre_eV": -2.91, "lower_mark_eV": -3.7, "upper_mark_eV": -2.2}}, "shares_within_0.3_eV_of_the_valence_band_top_percent": {"Ce 4f": 99}, "shares_within_0.3_eV_of_the_conduction_band_bottom_percent": {"La 5d": 32, "Ce 4f": 27, "Ce 5d": 13, "S 3p": 4, "La 4f": 1, "the rest": 22}, "shares_of_the_highest_filled_state_percent": {"Ce 4f": 100}, "shares_of_the_lowest_empty_state_percent": {"La 5d": 42, "Ce 5d": 20, "S 3p": 5, "the rest": 32}, "other_spins_edge_below_the_valence_band_top_eV": 2.02, "other_spins_edge_above_the_conduction_band_bottom_eV": 0.04, "top_and_bottom_have_opposite_spins": false}, "ground_state": {"method": "r²SCAN+rVV10", "program": "our DFT code", "energy_above_hull_meV_per_atom": 2, "magnetic_order": "ferromagnetic", "kind_of_order_is_decided_in_this_method": false}, "notes_on_the_results": {"notes": ["Part of La 5d lies far down, among the s bands, which pull its lower mark down to −12.5 eV, and can pull its centre too, which comes out at −4.21 eV, so neither is given as a value.", "Part of Ce 5d lies far down, among the s bands, which pull its lower mark down to −12.5 eV, and can pull its centre too, which comes out at −4.21 eV, so neither is given as a value.", "The highest energy at which Cs 5p holds most of the states is −9.24 eV, and the next band begins 5.05 eV above that.", "The remaining notes are on the crystal's structure and ground state.", "The magnetic order is undecided, since the lowest states are too close to rank with confidence. The spins lie 7.4 Å or more apart and hardly couple, so they would be paramagnetic at all but the lowest temperatures."]}, "run_times": {"this_property": ["Our DFT code, r²SCAN+rVV10 single point with density of states (12 atoms, 100 k-points, 567-point k-mesh for the density of states, spin-polarised): 2.9 min on 16 vCPUs (Intel Xeon)."]}}